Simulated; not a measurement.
{"material": "amorphous Ti₀.₈Hf₀.₂O₂ on monolayer WS₂", "family": "amorphous insulators on monolayer channels", "design": {"channel": "WS2", "host": "Ti", "guest": "Hf", "share": 0.2, "nitrogen": 0}, "what": "one cell of amorphous Ti₀.₈Hf₀.₂O₂", "formula": "Hf7Ti28O70", "method": "Quenched from the melt with the learned potential PET-MAD, which also gave the vibrations, and relaxed with its cell in r²SCAN (our DFT code). The gap with vibrations is from one snapshot, so its difference from the gap at rest is noisy. A gap is at Γ. It passes over one filled level for every 20 anions, and up to as many empty ones that are spread over fewer than ten atoms. Our DFT code is version 0.2.0, and VASP is version 6.6.1, in our patched build r10. PET-MAD gives forces in two ways, as the gradient of its energy and by a quicker direct prediction, which needn't agree with it. This cell was quenched with the gradient, and the glasses in the method's own check against measurements with the direct forces. The optical permittivity is from r²SCAN in VASP.", "check_against_measurements": {"summary": "This method failed its check, against 20 barriers for holes by photoemission on MoS₂ and WS₂ of one or more layers. A change of insulator was 1.31 eV off (root mean square), where 0.5 was allowed and predicting no change gives 1.28. The values were 1.0 eV off, and the worst, one each of TiO₂ and ZnO, 2.5 eV. Three changes of channel on silica were 0.95 eV off, against 0.57. Six conduction edges by internal photoemission were from 0.4 eV too low to 1.4 eV too high. These figures are from before hydrogen was tethered to the anions in the melt. The channel's gap, which the barrier for electrons subtracts, is unchecked, as are the density, the permittivity and the bonds.", "properties": {}}, "caveats": ["By our own rule, a cell is partly crystallised if its cations' strongest Bragg peak is over half a perfect crystal's. Glassy ones have 0.15 to 0.4 of it, and some lie between.", "The hybrid's gaps of these glasses can miss those of real films by about 2 eV either way. Silica's is 9.9 eV against a measured 8.9 (Afanas'ev and Stesmans, 2000)."], "quench_ps": 13.8, "partly_crystallised": false, "density_g_cm3": 4.189, "optical_permittivity_zz": 4.34, "gap_ev": {"r2scan": 3.364, "hse06": 4.579, "dielectric_dependent_pbe0": 5.157, "dielectric_dependent_pbe0_with_vibrations": 4.671}, "cations": {"Hf": {"anions_around": 6.286, "median_bond_angstrom": 2.105}, "Ti": {"anions_around": 5.0, "median_bond_angstrom": 1.904}}, "largest_force_left_ev_angstrom": 0.025, "structure_from_learned_potential": {"lattice_angstrom": [[11.439, 0.0, 0.0], [0.0, 11.439, 0.0], [0.0, 0.0, 11.439]], "sites_fractional": [["O", 0.2692, 0.8593, 0.1967], ["O", 0.2926, 0.4438, 0.561], ["O", 0.3419, 0.5489, 0.8753], ["O", 0.5169, 0.9608, 0.9923], ["O", 0.9896, 0.244, 0.2403], ["O", 0.4713, 0.0432, 0.7945], ["Ti", 0.1763, 0.9971, 0.8003], ["Ti", 0.129, 0.5636, 0.2294], ["Ti", 0.6256, 0.0809, 0.7574], ["Ti", 0.3433, 0.1281, 0.3423], ["Ti", 0.7884, 0.3192, 0.5233], ["Hf", 0.1703, 0.5413, 0.9289], ["Ti", 0.6668, 0.8588, 0.2743], ["O", 0.2201, 0.6114, 0.0897], ["O", 0.999, 0.65, 0.2376], ["O", 0.2286, 0.6738, 0.3065], ["Ti", 0.2142, 0.0032, 0.1082], ["O", 0.4973, 0.8559, 0.5639], ["O", 0.7255, 0.3644, 0.9629], ["Ti", 0.9125, 0.845, 0.5046], ["O", 0.6095, 0.4853, 0.2361], ["O", 0.7405, 0.129, 0.8556], ["Ti", 0.6723, 0.4699, 0.0885], ["Hf", 0.1052, 0.3223, 0.3612], ["O", 0.338, 0.6441, 0.6495], ["O", 0.8702, 0.0636, 0.0436], ["O", 0.5013, 0.1754, 0.2798], ["O", 0.5104, 0.5011, 0.7282], ["O", 0.074, 0.2066, 0.4908], ["O", 0.9354, 0.2855, 0.9872], ["Ti", 0.6397, 0.9154, 0.5573], ["Ti", 0.7805, 0.7993, 0.7543], ["O", 0.6771, 0.7834, 0.1185], ["Ti", 0.028, 0.6371, 0.714], ["O", 0.7571, 0.8042, 0.562], ["O", 0.84, 0.8424, 0.3275], ["O", 0.6117, 0.7385, 0.3558], ["O", 0.5612, 0.2437, 0.7619], ["Ti", 0.329, 0.7253, 0.1293], ["O", 0.4236, 0.1164, 0.4768], ["O", 0.4767, 0.784, 0.7829], ["O", 0.0535, 0.9681, 0.8966], ["O", 0.9194, 0.9867, 0.5392], ["Ti", 0.7653, 0.7383, 0.0046], ["O", 0.2891, 0.8907, 0.7506], ["O", 0.1052, 0.0198, 0.6657], ["O", 0.1344, 0.3972, 0.189], ["Hf", 0.4962, 0.626, 0.8675], ["O", 0.853, 0.2042, 0.5958], ["O", 0.7477, 0.4093, 0.6593], ["Hf", 0.5881, 0.1495, 0.431], ["O", 0.0475, 0.238, 0.7319], ["O", 0.9013, 0.3802, 0.4155], ["Ti", 0.8478, 0.3063, 0.2805], ["O", 0.5641, 0.5468, 0.0029], ["O", 0.2607, 0.2583, 0.3443], ["O", 0.342, 0.3237, 0.7606], ["O", 0.274, 0.956, 0.9693], ["O", 0.2485, 0.1426, 0.8252], ["O", 0.1349, 0.145, 0.0815], ["Ti", 0.1752, 0.2974, 0.7982], ["O", 0.3401, 0.076, 0.172], ["O", 0.0564, 0.9246, 0.1483], ["O", 0.1051, 0.6243, 0.5811], ["O", 0.1154, 0.6788, 0.8396], ["O", 0.6069, 0.3093, 0.527], ["Ti", 0.7822, 0.1976, 0.9906], ["Ti", 0.9681, 0.8066, 0.238], ["Ti", 0.5982, 0.3747, 0.6745], ["Ti", 0.2122, 0.8515, 0.3639], ["O", 0.6738, 0.1758, 0.1008], ["O", 0.8412, 0.8531, 0.8924], ["Hf", 0.5172, 0.094, 0.117], ["Ti", 0.9497, 0.9387, 0.0094], ["O", 0.2345, 0.0042, 0.3682], ["Ti", 0.5315, 0.6031, 0.316], ["O", 0.7426, 0.2298, 0.3752], ["Ti", 0.0061, 0.1373, 0.6071], ["O", 0.1676, 0.4616, 0.7591], ["O", 0.6934, 0.6977, 0.843], ["O", 0.0232, 0.508, 0.0224], ["Hf", 0.2548, 0.6, 0.4794], ["O", 0.0514, 0.8317, 0.3913], ["O", 0.4253, 0.5715, 0.4208], ["Ti", 0.4126, 0.1929, 0.8374], ["O", 0.1668, 0.3454, 0.9509], ["O", 0.7892, 0.5791, 0.0302], ["O", 0.1371, 0.4934, 0.383], ["O", 0.2797, 0.7923, 0.4961], ["O", 0.9288, 0.5291, 0.7885], ["O", 0.4472, 0.2018, 0.9837], ["Ti", 0.3291, 0.4808, 0.7043], ["O", 0.5622, 0.953, 0.2143], ["O", 0.4476, 0.661, 0.1976], ["O", 0.8975, 0.7945, 0.088], ["Ti", 0.3721, 0.7998, 0.6455], ["Ti", 0.0729, 0.2867, 0.0803], ["Hf", 0.8848, 0.4565, 0.9382], ["O", 0.4014, 0.75, 0.9854], ["O", 0.9319, 0.7669, 0.6712], ["O", 0.6324, 0.082, 0.5982], ["O", 0.812, 0.4005, 0.1674], ["O", 0.6592, 0.9794, 0.4095], ["O", 0.6793, 0.9222, 0.7319], ["Ti", 0.4169, 0.8954, 0.8986]]}, "structure_after_r2scan": {"lattice_angstrom": [[11.756, -0.313, 0.144], [-0.313, 11.364, -0.173], [0.144, -0.173, 11.02]], "sites_fractional": [["O", 0.2592, 0.8657, 0.1968], ["O", 0.2552, 0.4301, 0.5324], ["O", 0.3248, 0.5436, 0.862], ["O", 0.5274, 0.9603, 0.9714], ["O", 0.0042, 0.2904, 0.2682], ["O", 0.4654, 0.0429, 0.7793], ["Ti", 0.177, 0.9885, 0.7799], ["Ti", 0.1262, 0.5568, 0.2141], ["Ti", 0.6255, 0.0804, 0.7588], ["Ti", 0.3627, 0.1283, 0.355], ["Ti", 0.7926, 0.3358, 0.5474], ["Hf", 0.1526, 0.537, 0.9152], ["Ti", 0.6329, 0.8652, 0.2613], ["O", 0.2165, 0.6199, 0.0725], ["O", 0.0052, 0.6527, 0.236], ["O", 0.231, 0.6749, 0.2951], ["Ti", 0.2135, 0.006, 0.1066], ["O", 0.5007, 0.8603, 0.5525], ["O", 0.7311, 0.3506, 0.9815], ["Ti", 0.9097, 0.8446, 0.4993], ["O", 0.5952, 0.4789, 0.2308], ["O", 0.7446, 0.1293, 0.8507], ["Ti", 0.6605, 0.4669, 0.0801], ["Hf", 0.1541, 0.3356, 0.3843], ["O", 0.3319, 0.632, 0.6369], ["O", 0.8738, 0.0545, 0.0435], ["O", 0.5157, 0.1682, 0.2776], ["O", 0.4985, 0.5031, 0.7165], ["O", 0.0821, 0.2124, 0.4923], ["O", 0.935, 0.2801, 0.0188], ["Ti", 0.6437, 0.9169, 0.5481], ["Ti", 0.7699, 0.8012, 0.7435], ["O", 0.6745, 0.8027, 0.105], ["Ti", 0.0194, 0.6423, 0.7206], ["O", 0.7504, 0.8036, 0.5598], ["O", 0.8485, 0.8305, 0.3387], ["O", 0.5998, 0.7381, 0.349], ["O", 0.5626, 0.2448, 0.7688], ["Ti", 0.3231, 0.7278, 0.1335], ["O", 0.4471, 0.1281, 0.4894], ["O", 0.4724, 0.7754, 0.7723], ["O", 0.0636, 0.9596, 0.8921], ["O", 0.9091, 0.9906, 0.542], ["Ti", 0.7637, 0.7406, 0.9957], ["O", 0.294, 0.8856, 0.7393], ["O", 0.1057, 0.0102, 0.6469], ["O", 0.1819, 0.393, 0.1962], ["Hf", 0.479, 0.6203, 0.866], ["O", 0.8693, 0.2219, 0.6028], ["O", 0.7439, 0.4214, 0.6909], ["Hf", 0.6067, 0.1586, 0.4267], ["O", 0.0467, 0.2125, 0.7478], ["O", 0.8782, 0.4331, 0.4498], ["Ti", 0.8653, 0.3522, 0.3033], ["O", 0.5578, 0.5273, 0.9841], ["O", 0.2969, 0.2624, 0.3538], ["O", 0.3421, 0.3173, 0.7433], ["O", 0.2828, 0.9569, 0.9674], ["O", 0.2505, 0.1349, 0.8176], ["O", 0.1354, 0.1477, 0.0962], ["Ti", 0.1756, 0.283, 0.7979], ["O", 0.3369, 0.0808, 0.1769], ["O", 0.0565, 0.9247, 0.1456], ["O", 0.0996, 0.6235, 0.5884], ["O", 0.1224, 0.6877, 0.8315], ["O", 0.6192, 0.3185, 0.5349], ["Ti", 0.7866, 0.1822, 0.0002], ["Ti", 0.9691, 0.8023, 0.2366], ["Ti", 0.5965, 0.3819, 0.6878], ["Ti", 0.2102, 0.8583, 0.3668], ["O", 0.6701, 0.1455, 0.0992], ["O", 0.8412, 0.8541, 0.8845], ["Hf", 0.5058, 0.0843, 0.1079], ["Ti", 0.9541, 0.9337, 0.0058], ["O", 0.248, 0.0081, 0.3901], ["Ti", 0.5168, 0.599, 0.3077], ["O", 0.7625, 0.2485, 0.3792], ["Ti", 0.0026, 0.1341, 0.6026], ["O", 0.1675, 0.4421, 0.7462], ["O", 0.6866, 0.6984, 0.8359], ["O", 0.0392, 0.493, 0.0676], ["Hf", 0.2415, 0.6038, 0.4704], ["O", 0.0538, 0.8371, 0.3967], ["O", 0.407, 0.568, 0.4124], ["Ti", 0.4115, 0.1887, 0.8279], ["O", 0.1604, 0.3444, 0.9504], ["O", 0.7776, 0.581, 0.0256], ["O", 0.115, 0.506, 0.3774], ["O", 0.2787, 0.7902, 0.4945], ["O", 0.9708, 0.5174, 0.8389], ["O", 0.4427, 0.1949, 0.9817], ["Ti", 0.3179, 0.4682, 0.6847], ["O", 0.5125, 0.9303, 0.2128], ["O", 0.4402, 0.6536, 0.1852], ["O", 0.8972, 0.7885, 0.0821], ["Ti", 0.3762, 0.7924, 0.6345], ["Ti", 0.0835, 0.2907, 0.1013], ["Hf", 0.8912, 0.4481, 0.9883], ["O", 0.3982, 0.7513, 0.9824], ["O", 0.9197, 0.7571, 0.667], ["O", 0.65, 0.0856, 0.5942], ["O", 0.8189, 0.43, 0.1785], ["O", 0.6616, 0.985, 0.3902], ["O", 0.6687, 0.9218, 0.7299], ["Ti", 0.4148, 0.8924, 0.8884]]}, "run_times": ["r²SCAN and HSE06 on the channel in our DFT code, 2 runs (3 to 12 atoms): 22 to 28 s each on 16 vCPUs (AMD EPYC, Intel Xeon).", "melt and quench of the film with PET-MAD, 16 runs (132 atoms): 1,575 to 3,360 s each on 4 vCPUs (AMD EPYC).", "relaxation of the sheet on the film with PET-MAD and D3, 16 runs (168 atoms): 406 to 713 s each on 4 vCPUs (AMD EPYC).", "r²SCAN+rVV10 relaxation of the stack in our DFT code, 16 runs (168 atoms): 66 to 275 s each on 16 vCPUs (AMD EPYC, Intel Xeon).", "melt, quench and vibrations of the glass with PET-MAD, on its energy's gradient, 6 runs (105 atoms): 3,963 to 4,126 s each on 4 vCPUs (AMD EPYC).", "r²SCAN relaxation of the glass in our DFT code, 6 runs (105 atoms): 159 to 551 s each on 16 vCPUs (AMD EPYC, Intel Xeon).", "levels of the glass in our DFT code, once with HSE06 and twice with dielectric-dependent PBE0, 6 runs (105 atoms): 315 to 553 s each on 16 vCPUs (AMD EPYC, Intel Xeon)."]}